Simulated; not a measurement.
{"formula": "CsIn2Sn2Cl7", "space_group": "Imm2", "property": "effective masses", "method": {"name": "r²SCAN+rVV10 without spin–orbit coupling or phonons, as the bare bands' conductivity masses, averaged over each edge's carriers at 300 K", "program": "The DFT code and BoltzTraP2 26.3.1", "known_error": "In our tests against HSE06 with spin–orbit coupling, r²SCAN's mean masses were 8% off for the electrons of 12 semiconductors and 13% off for the holes of nine, which were mostly too light."}, "notes": ["A carrier's mass is the harmonic mean over directions.", "The distance to the next band is the least at one k-point, among the states within 0.1 eV of the edge.", "Spin–orbit coupling on its heavy atoms can change the masses markedly.", "Values are capped at 50 mₑ. A heavier mass is only rough, and the interpolation's noise can make it far too light.", "Coordinates of k are in the reciprocal axes of the conventional cell.", "The remaining notes are on the crystal's structure and ground state.", "The gap of a halide in r²SCAN+rVV10 is typically 25 to 35% too narrow, by our tests.", "With spin–orbit coupling a gap in r²SCAN+rVV10 is usually too narrow, so it needn't be nearer the real one than the gap without."], "values": {"electron_mass_mₑ": 1.3, "electron_masses_by_direction_mₑ": {"along b": 1.0, "along c": 1.4, "along a": 1.8}, "electron_density_of_states_mass_mₑ": 2.0, "effective_density_of_conduction_states_at_300_K_per_cm3": 7.1e+19, "conduction_bottom_at": "zone-boundary point k = (0.5, 0.5, 0.5)", "distance_to_the_next_conduction_band_eV": 0.02, "hole_mass_mₑ": 0.65, "hole_masses_by_direction_mₑ": {"along a": 0.25, "along c": 1.4, "along b": "over 50"}, "hole_density_of_states_mass_mₑ": 1.7, "effective_density_of_valence_states_at_300_K_per_cm3": 5.5e+19, "valence_top_at": "zone-boundary point k = (0.5, 0.5, 0.5)", "distance_to_the_next_valence_band_eV": 0.27}, "structure": {"cell": {"a": 5.577, "b": 22.961, "c": 6.158}, "sites": [["Cs", "2a", 0, 0, 0], ["In", "4d", 0, 0.2843, 0.4065], ["Sn", "4d", 0, 0.3851, 0.0082], ["Cl", "2b", 0, 0.5, 0.1013], ["Cl", "4d", 0, 0.1142, 0.4983], ["Cl", "4d", 0, 0.2633, 0.8582], ["Cl", "4d", 0, 0.4093, 0.6058]], "relaxed_in": "r²SCAN+rVV10", "starting_structure": "a calculated one from the Alexandria database"}, "ground_state": {"method": "r²SCAN+rVV10", "program": "dft", "energy_above_hull_meV_per_atom": 104, "magnetic_order": "none"}, "notes_on_the_results": {"notes": ["Holes, whose edge lies at the zone-boundary point k = (0.5, 0.5, 0.5): 0.25 mₑ along a, 1.44 along c and 440 along b, with a harmonic mean of 0.65. Their density-of-states mass, with all bands and valleys, is 1.68 mₑ. At the edge's own wavevector, the next band lies 0.29 eV lower. Among the states within 0.1 eV of the edge, that vertical distance falls to about 0.27 eV."]}, "run_times": {"this_property": ["r²SCAN+rVV10 single point with band energies, 6 runs (12 atoms, 25 k-points): from 11 s (bands at 33 k-points) to 50 s (bands at 320 k-points) on 16 vCPUs (Intel Xeon), summing to 2.8 min.", "r²SCAN+rVV10 single point with band energies (12 atoms, 25 k-points, bands at 1 k-point): 14 s on 4 vCPUs (Intel Xeon).", "BoltzTraP2, band interpolation and Boltzmann transport (12 atoms, 6 bands, 662 irreducible k-points): 14 s on 4 vCPUs (Intel Xeon).", "Together these used 47 vCPU-minutes."]}}